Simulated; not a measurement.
{"formula": "Ag2TeS3", "space_group": "Cc", "property": "point defect", "of": {"defect": "interstitial S"}, "method": {"name": "r²SCAN supercell at one k-point, searched from several starting structures in PBEsol, corrected for its size, and set against HSE06's band edges", "program": "VASP 6.6.1, with our DFT code for the band edges and the permittivity, and pydefect 0.10.1 for the correction"}, "notes": ["Charges from +2 to −2 were calculated, in a supercell of 48 atoms whose images lie 11.4 Å apart. There, at one mean-value k-point, away from Γ, VASP relaxed 16 defect structures with PBEsol, and then, with r²SCAN, the best at each charge that the defect held. A relaxation stops, often at its first step in the second functional, once it is predicted to gain under 4 meV more in the first or 8 meV in the second, and that gain is counted. One that runs out of steps may have up to 50 meV left. The size correction (after Kumagai and Oba) uses a static permittivity of 10.0 to 14.6 by axis.", "The remaining notes are on the crystal's structure and ground state.", "r²SCAN puts Cu's and Ag's filled d levels too high, so such a compound's gap is typically 0.6 to 1.1 eV too narrow, and can close."], "caution": "Some of these results are doubtful; see the notes after them.", "structure": {"cell": {"a": 6.832, "b": 11.562, "c": 7.987, "beta": 115.79}, "sites": [["Ag", "4a", 0, 0.0499, 0], ["Ag", "4a", 0.004, 0.2808, 0.455], ["Te", "4a", 0.0149, 0.3954, 0.9857], ["S", "4a", 0.2308, 0.2287, 0.1007], ["S", "4a", 0.2598, 0.4601, 0.6801], ["S", "4a", 0.281, 0.128, 0.6375]], "relaxed_in": "r²SCAN", "starting_structure": "a measured one from the Crystallography Open Database"}, "values": {"host_band_gap_eV": 2.27, "stable_charges": [2, 1, 0, -1, -2], "transition_levels": [{"charges": "+2/+1", "above_valence_band_eV": 0.19, "below_conduction_band_eV": 2.09}, {"charges": "+1/0", "above_valence_band_eV": 0.77, "below_conduction_band_eV": 1.5}, {"charges": "0/-1", "above_valence_band_eV": 1.53, "below_conduction_band_eV": 0.74}, {"charges": "-1/-2", "above_valence_band_eV": 2.19, "below_conduction_band_eV": 0.08}], "formation_energy_with_fermi_level_at_valence_band_top_eV": {"+2": 0.2, "+1": 0.38, "0": 1.15, "-1": 2.68, "-2": 4.87}, "formation_energy_with_fermi_level_in_mid_gap_eV": 1.15, "growth_for_these_energies": {"favours_the_defect": "most", "chemical_potentials_from_elements_at_0_K_eV": {"S": 0.0}, "in_equilibrium_with": ["elemental S"]}, "opposite_growth": {"chemical_potentials_from_elements_at_0_K_eV": {"S": -0.08}, "in_equilibrium_with": ["elemental Te", "solid Ag₂S from the Materials Project"], "adds_to_formation_energy_eV": 0.08}, "unpaired_electrons": {"+2": 0, "+1": 1, "0": 0, "-1": 1, "-2": 0}, "capture_of_a_carrier": {"charge_before": 1, "captures": "electron", "zero_phonon_line_eV": 1.5, "relaxation_energy_eV": 0.19, "mean_phonon_energy_meV": 27, "huang_rhys_factor": null, "classical_barrier_to_nonradiative_capture_eV": 2.26, "emission_peak_if_radiative_eV": 1.31, "emission_width_at_300_K_eV": 0.24}}, "ground_state": {"method": "r²SCAN", "program": "our DFT code", "energy_above_hull_meV_per_atom": 0, "magnetic_order": "none"}, "notes_on_the_results": {"notes": ["Aligned by the mean electrostatic potential, HSE06's valence-band top lies 0.47 eV below r²SCAN's, and its conduction-band bottom 0.23 eV above r²SCAN's, whose gap is 1.57 eV with the supercell's settings. These values leave out spin–orbit coupling, which narrows the ground state's gap by 0.04 eV. Unless it is said below, a deep level stays put while those edges move, so its depth changes by that edge's shift.", "At a charge of −2, it has 1 S at 2.11 Å and 1 Ag at 2.45 Å, and one S atom has moved 1.3 Å away from it. At a charge of −1, with one unpaired electron and 52% of the atoms' spin on one Te and one S, it has 1 S at 2.01 Å, and one S atom has moved 0.9 Å away from it. At a charge of 0, it has 1 S at 1.99 Å, and 2 Ag atoms have moved 0.6 to 0.7 Å away from it. At a charge of +1, with one unpaired electron and 44% of the atoms' spin on two S, it has 1 S at 1.96 Å. At a charge of +2, it has 1 S at 1.94 Å, and one S atom has moved 0.8 Å away from it.", "At a charge of +1 the defect can capture an electron from the conduction-band bottom, which frees 1.50 eV. The atoms then move, by 5.1 amu^½ Å in mass-weighted distance, and give 0.19 eV to phonons, so the emission peaks at 1.31 eV. Of that relaxation, 0.08 eV is the correction for the cell's size, mostly for the ions' polarisation beyond it. The motion and its forces are only those within the cell. By the forces that set off that motion, the phonons' mean energy is 27 meV, and so the Huang–Rhys factor is 7.2. That makes the band 0.17 eV wide at half its height in the cold, and 0.24 eV at 300 K. The two states' parabolas cross 2.3 eV up, which is the classical barrier to capture without light. Any error in HSE06's gap passes into these energies. Stiff modes rule the phonons' mean energy, and far softer ones the atoms' motion, so that Huang–Rhys factor can't be trusted. The electron is taken from its band's edge, though by this method it first traps itself in this crystal, by perhaps 0.16 eV, which would lower the zero-phonon line by as much. In our tests in GaN, this method's emission peaks were 0.15 to 0.9 eV too low.", "That near the valence-band top, and at so high a charge, (+2/+1) may not lie in the gap at all, given the error of the correction for the cell's size. That near the conduction-band bottom, and at so high a charge, (−1/−2) may not lie in the gap at all, given the error of the correction for the cell's size.", "The level (+2/+1) lies inside r²SCAN's own valence band, and would leave the gap if it moved with that edge to HSE06's. The level (−1/−2) lies inside r²SCAN's own conduction band, and would leave the gap if it moved with that edge to HSE06's. By this method, the last electron at a charge of −2 is bound hardly more deeply, if at all, than one that traps itself in the perfect crystal, which gains perhaps 0.16 eV with its self-interaction avoided. So it may belong or pass to the host, and that charge may not be stable. Each charge's spin was chosen at a k-point that splits degenerate levels, and in PBEsol unless another came close there, so a higher one may be the true one. Only its likeliest places were calculated, so a lower one may have been missed. Only the nearest neighbours are listed, so longer bonds may be left out."], "on_the_method": {"known_error": "This sort of defect wasn't checked systematically, but donors' levels deeper than 0.1 eV were 0.4 eV from measured ones on average, and anion vacancies' 0.6 eV; formation energies were 0.5 eV off for Schottky and Frenkel pairs, nearly all in halides, and a like calculation of neutral oxygen vacancies was 0.8 eV off."}}, "run_times": {"this_property": ["Our DFT code, r²SCAN single point (12 atoms, 36 k-points): 12 s on 4 vCPUs (Intel Xeon).", "Our DFT code, HSE06 single point with band energies (12 atoms, 36 k-points, bands at 3 k-points): 1.9 min on 16 vCPUs (Intel Xeon).", "Our DFT code, r²SCAN single point with band energies (12 atoms, 84 k-points, bands at 4 k-points): 25 s on 4 vCPUs (Intel Xeon).", "Our DFT code, r²SCAN DFPT Γ-point phonons, permittivity and Born charges with their ground state (12 atoms, 63 k-points, further k-points of its own for the field's response): 84 s on 16 vCPUs (AMD EPYC).", "pydefect, finite-size charge corrections, 16 runs: 2 to 4 s each on 4 vCPUs, summing to 44 s.", "Its runs, timed or not, include those on the perfect crystal, and any on an element, but not those behind its hull of competing phases."]}}